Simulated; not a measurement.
{"formula": "Rb2TcF6", "space_group": "P-3m1", "property": "magnetic ground state among collinear orders", "method": {"name": "r²SCAN", "program": "dft", "known_error": "On insulators without a U in our tests, it told rightly whether a magnet has a net moment or is an antiferromagnet in 124 of 135, missed measured ordered moments by 0.4 μB on average, and gave an order to 9 of 22 that really have none. Its competing phases and elements may have used one too. Put on one zero, their energies agreed within 0.13 meV per atom in nine of ten, but about one magnetic run in fifty ended in another state."}, "notes": ["The moments are spins alone, and a site's is that within a sphere whose radius is about 0.4 of its atom's shortest bond. That holds only a third to three quarters of a 4d or 5d ion's spin."], "caution": "Some of these results are doubtful; see the notes after them.", "values": {"magnetic_order": "antiferromagnetic", "kind_of_order_is_decided_in_this_method": true, "net_moment_μB_per_formula_unit": 0.0, "site_moments_μB": {"Tc": [1.73, -1.73], "F": [0.07, -0.07]}, "list_of_orders": [{"order": "the ground state's order (spins opposed in all of the Tc–Tc pairs at 4.76 Å and 2/3 at 5.98 Å)", "energy_meV_per_magnetic_atom": -0.9}, {"order": "spins opposed in none of the Tc–Tc pairs at 4.76 Å and 2/3 at 5.98 Å", "energy_meV_per_magnetic_atom": -0.6}, {"order": "spins opposed in all of the Tc–Tc pairs at 4.76 Å and none at 5.98 Å", "energy_meV_per_magnetic_atom": -0.3}, {"order": "parallel spins", "energy_meV_per_magnetic_atom": 0}]}, "structure": {"cell": {"a": 5.981, "c": 4.759}, "sites": [["Rb", "2d", "1/3", "2/3", 0.2944], ["Tc", "1a", 0, 0, 0], ["F", "6i", 0.157, 0.843, 0.776]], "relaxed_in": "r²SCAN", "starting_structure": "a measured one from the Crystallography Open Database"}, "ground_state": {"method": "r²SCAN", "program": "dft", "energy_above_hull_meV_per_atom": 0}, "notes_on_the_results": {"notes": ["By their coarse meshes of k-points, the list's energies can be several meV off.", "The lowest orders that were compared lie within 1 meV per magnetic atom of each other, so in this method the crystal would order only below about 10 K, if at all, unless other pairs of spins couple more strongly.", "Spins are opposed in all of the Tc–Tc pairs at 4.76 Å and in 2/3 at 5.98 Å. The spins form alternating (011) layers, 3.5 Å apart.", "This is the lowest state found from five collinear starts. The list's distances and energies, per Tc, are from rougher runs with fewer k-points, on the structure relaxed from parallel spins. With the full k-points, and relaxed only where that promised a gain, this state lies 0.9 meV per Tc below parallel spins. Relaxing this order promised next to no gain, so its structure is the one to which the parallel start relaxed. The list leaves out the state without moments, which lies at +2130.", "Without a U, the gap in r²SCAN of a compound with moments on an open d shell can be several times too narrow."]}}